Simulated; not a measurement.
{"formula": "ZrNiPdZn", "space_group": "F-43m", "property": "optical response and colour of a metal", "method": {"name": "r²SCAN", "program": "dft", "known_error": "In our tests on 21 metals, its reflectance near 633 nm missed the measured one by 4 percentage points in the median, but by 19 to 28 in copper, TiN and AuAl₂, and in an earlier test by 38 in VN."}, "notes": ["The spectrum is that of independent particles, without local fields or spin–orbit coupling. The free electrons' damping isn't calculated, but taken as 0.1 eV. The transitions between bands are smeared by 0.1 eV, and their lifetimes, which would smooth peaks and dips, are left out.", "A reflectance is a flat surface's at normal incidence, and the colour is that of its mirror reflection in daylight. They and ε are means over polarisations. The film is free-standing and has that mean ε, and the sunlight is AM1.5G. The sphere is far smaller than the wavelength, and a value for a range is a mean over photon energy. The dip is the lowest clear local minimum from 390 to 750 nm, and its place is only rough.", "The lowest plasmon is taken as the first energy at which ε₁ rises through zero with an ε₂ under 2, or under 5 if that zero is sharp. The strongest peak of energy loss can lie far higher. Over 8 eV ε₁ often grazes zero, so the plasmon can be many eV wide, and another zero could have counted. Its energy hasn't been tested against measurement."], "values": {"unscreened_plasma_energy_of_free_electrons_eV": 4.97, "lowest_plasmon_eV": 8.7, "interband_onset_eV": null, "reflectance_percent": {"450 nm": 43, "550 nm": 46, "633 nm": 39, "650 nm": 38}, "permittivity_at_633_nm": {"ε1": 4.7, "ε2": 12}, "dip_in_reflectance": {"wavelength_nm": 690, "reflectance_percent": 37}, "interband_ε2": {"0.5 eV": 93, "0.75 eV": 67, "1 eV": 18, "1.25 eV": 8.5, "1.5 eV": 6.8, "2 eV": 12, "3 eV": 12, "5 eV": 7.9}, "colour_CIELAB": {"L*": 73, "a*": -7, "b*": 1, "C*": 7}, "sunlight_absorbed_by_an_opaque_piece_percent": 41, "daylight_through_a_10_nm_film_percent": 30, "absorption_of_a_small_sphere_in_water_um2_per_um3": {"400 to 700 nm": 16, "700 to 1350 nm": 9.6}, "mean_interband_ε2_from_800_to_2500_nm": 33}, "structure": {"cell": {"a": 6.236}, "sites": [["Zr", "4a", 0, 0, 0], ["Ni", "4c", 0.25, 0.25, 0.25], ["Pd", "4d", 0.75, 0.75, 0.75], ["Zn", "4b", 0.5, 0.5, 0.5]], "relaxed_in": "r²SCAN", "starting_structure": "a calculated one from the Open Quantum Materials Database"}, "ground_state": {"method": "r²SCAN", "program": "dft", "energy_above_hull_meV_per_atom": 71, "magnetic_order": "none"}, "notes_on_the_results": {"notes": ["The mean ε₁ first rises through zero at 1.71 eV, but with an ε₂ of 8.1 that is too damped to count as a plasmon. The lowest zero that is sharp, or has little loss, is the plasmon at 8.70 eV.", "Up to 8 eV, the mean ε₂ of the transitions between bands has local peaks of 16 at 2.3 eV, 18 at 4.4 eV and 9.3 at 6.4 eV. It is already over 1 at 0.3 eV, the lowest energy that is looked at, so no onset is given. A clear window, in which it stays under 1 just above the plasmon, is looked for only where the plasmon lies under 5 eV.", "Between 0.5 and 5 eV, a small sphere of it in water absorbs with its most prominent peak at 1.61 eV, where its cross-section for each volume is 23 μm² per μm³ and ε is −3.3 + 7.5i. By 5 eV that cross-section has risen further, to 68. The sphere's plasmon needs ε₁ near −3.5 and a small ε₂."]}, "run_times": {"this_property": ["r²SCAN single point with independent-particle optics (4 atoms, 1,024 k-points, 67 bands, k·p interpolation between the k-points): 28 s on 4 vCPUs (AMD EPYC)."]}}